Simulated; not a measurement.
{"formula": "Sr6Bi2PSe", "space_group": "P2_1/c", "property": "electric field gradients and quadrupole couplings", "method": {"name": "r²SCAN+rVV10", "program": "dft", "known_error": "In our tests on 74 crystals, none a known magnet or with a U, 83 quadrupole couplings lay typically 10% from the measured ones, but small ones can be far off, and in four salts with nearly degenerate d orbitals Fe's Mössbauer splittings were mostly 1.6 to 3 times too large."}, "notes": ["The gradients are for atoms at rest. Vzz is the tensor's principal value of largest size. A coupling is the size of eQVzz/h, for the isotope's tabulated quadrupole moment Q (Stone, IAEA, INDC(NDS)-0833, 2021, and for Bi arXiv:2503.19488). A site's number counts its element's sites in the structure's order. The gradients are calculated with harder PAW data than usual, which can change the gradients at elements other than Bi by about a tenth.", "Spin–orbit coupling is left out, which can move the gradients at and beside Bi. In our tests it moved some heavy elements' by next to nothing, and Bi's in Bi₂Se₃ by over half.", "The gradients are those of the magnetic state, whose order, uneven filling of the orbitals or slight distortion can give a site a gradient or an asymmetry that the structure's symmetry forbids. Where it makes a site's atoms differ, the largest is given. An NQR line leaves out the hyperfine field of that order, which would split it."], "caution": "Some of these results are doubtful; see the notes after them.", "structure": {"cell": {"a": 7.641, "b": 8.651, "c": 13.505, "beta": 124.2}, "sites": [["Sr", "4e", 0.1185, 0.0459, 0.2456], ["Sr", "4e", 0.2347, 0.6971, 0.0612], ["Sr", "4e", 0.3789, 0.1834, 0.0613], ["Bi", "4e", 0.2896, 0.0944, 0.7479], ["P", "2a", 0, 0, 0], ["Se", "2d", 0.5, 0, 0.5]], "relaxed_in": "r²SCAN+rVV10", "starting_structure": "a calculated one from the Alexandria database"}, "values": {"sites": {"Sr1": {"Vzz_1e21_V_per_m2": 6.31, "asymmetry": 0.82, "isotope": "87Sr", "quadrupole_coupling_size_MHz": 46.6, "highest_NQR_line_MHz": 7.32}, "Sr2": {"Vzz_1e21_V_per_m2": -7.81, "asymmetry": 0.04, "isotope": "87Sr", "quadrupole_coupling_size_MHz": 57.6, "highest_NQR_line_MHz": 9.6}, "Sr3": {"Vzz_1e21_V_per_m2": -6.18, "asymmetry": 0.21, "isotope": "87Sr", "quadrupole_coupling_size_MHz": 45.6, "highest_NQR_line_MHz": 7.57}, "Bi": {"Vzz_1e21_V_per_m2": -14.8, "asymmetry": 0.56, "Vzz_axis": "towards a neighbouring Sr", "isotope": "209Bi", "quadrupole_coupling_size_MHz": 151, "highest_NQR_line_MHz": 24.5}, "P": {"Vzz_1e21_V_per_m2": -2.06, "asymmetry": 0.81}, "Se": {"Vzz_1e21_V_per_m2": -4.65, "asymmetry": 0.85}}}, "ground_state": {"method": "r²SCAN+rVV10", "program": "dft", "energy_above_hull_meV_per_atom": 88, "magnetic_order": "ferromagnetic", "kind_of_order_is_decided_in_this_method": false}, "notes_on_the_results": {"notes": ["By Löwdin's projections, Bi's p orbital along the axis of Vzz holds 1.35 electrons, and the two across it 1.32 each on average. These counts move charge from anions to cations, so they compare only between sites with like neighbours, and to about 0.03 electron. In our tests an imbalance of under 0.2 electron followed the gradient poorly.", "At Sr1, Sr2, Sr3, P and Se, a coarser mesh of k-points may change the gradient by up to a quarter, or by 0.04 × 10²¹ V/m² where it is small.", "Where the asymmetry is near 1, Vzz's sign and axis say little.", "The remaining notes are on the crystal's structure and ground state.", "DFT often gives a metal weak moments that the real one lacks, so this one's may not be real."]}, "run_times": {"this_property": ["r²SCAN+rVV10 single point with electric field gradients, 2 runs (20 atoms, spin-polarised, 800 eV cutoff): 4.3 min (120 k-points) and 16 min (240 k-points) on 16 vCPUs (AMD EPYC).", "r²SCAN+rVV10 single point (20 atoms, 120 k-points, spin-polarised): 1.9 min on 16 vCPUs (AMD EPYC).", "Together these used 6.0 vCPU-hours."]}}